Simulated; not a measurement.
{"formula": "Pb(SCN)2", "space_group": "C2/c", "property": "electric field gradients and quadrupole couplings", "method": {"name": "r²SCAN+rVV10", "program": "dft", "known_error": "In our tests on 74 crystals, 83 quadrupole couplings of various elements lay typically 10% from the measured ones, and within 25% four times in five, though small ones can be far off."}, "notes": ["The gradients are for atoms at rest. Vzz is the tensor's principal value of largest size. A coupling is the size of eQVzz/h, for the isotope's tabulated quadrupole moment Q (Stone, IAEA, INDC(NDS)-0833, 2021).", "Spin–orbit coupling is left out, which can move the gradients at and beside Pb. In our tests it moved some heavy elements' by next to nothing, and Bi's in Bi₂Se₃ by over half.", "We haven't compared a gradient at Pb with measurement, so the known error doesn't cover it.", "The remaining notes are on the crystal's structure and ground state.", "The gap in r²SCAN+rVV10 is typically 20 to 30% too narrow, by our tests.", "With spin–orbit coupling a gap in r²SCAN+rVV10 is usually too narrow, so it needn't be nearer the real one than the gap without."], "structure": {"cell": {"a": 9.692, "b": 6.537, "c": 8.105, "beta": 91.86}, "sites": [["Pb", "4e", 0, 0.0987, 0.25], ["C", "8f", 0.1191, 0.3643, 0.8973], ["N", "8f", 0.0568, 0.2215, 0.9438], ["S", "8f", 0.2063, 0.4422, 0.3309]], "relaxed_in": "r²SCAN+rVV10", "starting_structure": "a measured one from the Crystallography Open Database"}, "values": {"sites": {"Pb": {"Vzz_1e21_V_per_m2": 7.27, "asymmetry": 0.38}, "C": {"Vzz_1e21_V_per_m2": -3.39, "asymmetry": 0.16}, "N": {"Vzz_1e21_V_per_m2": -3.84, "asymmetry": 0.26, "Vzz_axis": "towards a neighbouring C", "isotope": "14N", "quadrupole_coupling_size_MHz": 1.9, "highest_NQR_line_MHz": 1.55}, "S": {"Vzz_1e21_V_per_m2": 19.8, "asymmetry": 0.27, "isotope": "33S", "quadrupole_coupling_size_MHz": 33.3, "highest_NQR_line_MHz": 16.8}}}, "ground_state": {"method": "r²SCAN+rVV10", "program": "dft", "energy_above_hull_meV_per_atom": 250, "magnetic_order": "none"}, "notes_on_the_results": {"notes": ["By Löwdin's projections, N's p orbital along the axis of Vzz holds 1.41 electrons, and the two across it 1.24 each on average. These counts move charge from anions to cations, so they compare only between sites with like neighbours, and to about 0.03 electron. In our tests an imbalance of under 0.2 electron followed the gradient poorly."]}, "run_times": {"this_property": ["r²SCAN+rVV10 single point with electric field gradients (14 atoms, 144 k-points): 9 s on 16 vCPUs (AMD EPYC).", "r²SCAN+rVV10 single point (14 atoms, 144 k-points): 9 s on 16 vCPUs (AMD EPYC).", "Together these used 4.8 vCPU-minutes."]}}